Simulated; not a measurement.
{"formula": "CrSbBr6", "space_group": "C2", "property": "magnetic ground state among collinear orders", "method": {"name": "r²SCAN+U+rVV10 (U = 1 eV on Cr)", "program": "dft", "known_error": "On oxides and halides with a U in our tests, it told rightly whether a magnet has a net moment or is an antiferromagnet in 158 of 184, missed measured ordered moments by 0.3 μB on average, and gave an order to 10 of 11 that really have none. Its competing phases and elements may have used any of our builds. Put on one zero, their energies agreed within 0.13 meV per atom in nine of ten, but about one magnetic run in fifty ended in another state."}, "notes": ["The moments are spins alone, and a site's is that within a sphere whose radius is about 0.4 of its atom's shortest bond.", "The values with spin–orbit coupling rest on a further run, with no atom moved and the spins started along c. All the others leave it out.", "In our tests on five chlorides and bromides, the gap in r²SCAN with a U was up to 1.5 eV too narrow."], "caution": "Some of these results are doubtful; see the notes after them.", "structure": {"cell": {"a": 6.717, "b": 11.675, "c": 6.579, "beta": 109.64}, "sites": [["Cr", "2a", 0, 0, 0], ["Sb", "2a", 0, 0.3327, 0], ["Br", "4c", 0.2265, 1.0016, 0.7625], ["Br", "4c", 0.2311, 0.1497, 0.2466], ["Br", "4c", 0.2286, 0.8483, 0.2436]], "relaxed_in": "r²SCAN+U+rVV10 (U = 1 eV on Cr)", "starting_structure": "a calculated one from the Open Quantum Materials Database"}, "values": {"magnetic_order": "antiferromagnetic", "kind_of_order_is_decided_in_this_method": true, "net_moment_μB_per_formula_unit": 0.0, "site_moments_μB": {"Cr": [2.89, -2.89]}, "with_spin_orbit": {"sizes_of_spin_moments_μB": {"Cr": 2.89}}, "without_it_on_the_same_k_points": {"sizes_of_spin_moments_μB": {"Cr": 2.89}}, "list_of_orders": [{"order": "the ground state's order (spins opposed in none of the Cr–Cr pairs at 6.58 Å, all at 6.72 Å and half at 6.73 Å)", "energy_meV_per_magnetic_atom": -0.9}, {"order": "spins opposed in none of the Cr–Cr pairs at 6.58 Å, none at 6.72 Å and all at 6.73 Å", "energy_meV_per_magnetic_atom": -0.5}, {"order": "spins opposed in all of the Cr–Cr pairs at 6.58 Å, none at 6.72 Å and all at 6.73 Å", "energy_meV_per_magnetic_atom": -0.5}, {"order": "spins opposed in all of the Cr–Cr pairs at 6.58 Å, all at 6.72 Å and half at 6.73 Å", "energy_meV_per_magnetic_atom": -0.1}, {"order": "parallel spins", "energy_meV_per_magnetic_atom": 0}]}, "ground_state": {"method": "r²SCAN+U+rVV10", "program": "dft", "energy_above_hull_meV_per_atom": 27}, "notes_on_the_results": {"notes": ["By their coarse meshes of k-points, the list's energies can be several meV off.", "Spins are parallel out to 6.58 Å, and opposed in all of the Cr–Cr pairs at 6.72 Å and in half at 6.73 Å. The spins form alternating (110) layers, 5.6 Å apart. With its spins parallel, the net moment is 3.00 μB per formula unit, which counts the spin outside the spheres too.", "This is the lowest state found from seven collinear starts. The list's distances and energies, per Cr, are from rougher runs with fewer k-points, on the structure relaxed from parallel spins. With the full k-points, and relaxed only where that promised a gain, this state lies 0.9 meV per Cr below parallel spins. Relaxing this order promised next to no gain, so its structure is the one to which the parallel start relaxed. The list leaves out further states, from +0.4 up."]}}